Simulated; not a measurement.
{"subject": "Segregation of Cl in place of Al to the Σ5 (210)[001] symmetric tilt boundary of RuAl (CsCl type)", "series": ["Guests in place of Al at the Σ5 (210)[001] symmetric tilt boundary of RuAl (CsCl type), in which the guest changes", "Cl in place of Al at the grain boundaries of RuAl (CsCl type), in which the boundary changes"], "method": "Plane-wave PAW r²SCAN, at a cutoff of 450 eV, with no spin–orbit coupling, zero-point energy or entropy. The periodic cell has 204 sites and one guest for every 1.19 nm² of the boundary, 8.9 Å from its images. Its size is fixed, and its second boundary, whose atoms are held, is 11.6 Å away. The learned potential PET-MAD proposed forms at the boundary from 58 starts. r²SCAN relaxed 7 of those forms, mostly the likeliest to be lowest. The perfect crystal, in a cell of 128 sites, was searched likewise. Throughout, the perfect crystal included, the guest replaces one Al atom. It may prefer another sort of site, which isn't compared here. A guest beside a vacancy wasn't tried, and a large one may lie lower there. Relaxations ran to 0.015 eV/Å, looser than the program's default, on 3 k-points with a Gaussian smearing of 0.25 eV. Each energy is a single point on 20 k-points, at a smearing of 0.15 eV, with a search for lower electronic states, extrapolated to no smearing. In those the program solves a few k-points and interpolates to the rest, which isn't its default, and the search's trials take a coarser mesh. The other cells' meshes are about as dense. The other methods are such single points on r²SCAN's lowest structures, scaled to their own volume of RuAl: PBEsol (390 eV, lengths × 0.9975) and RPBE (390 eV, lengths × 1.0131). Neighbours are an element's atoms up to 1.25 times as far as its nearest. A Bader charge is left out where the program warned that the basins are ill-defined. A segregation energy is a form's energy less that of the guest's lowest form in the perfect crystal, so a negative one means that the boundary binds it. Whether the guest would dissolve or precipitate isn't tested.", "known_errors": "In our tests on 6 cases in conducting compounds, twice the area moved the lowest segregation energy by 0.03 eV on average (3% of the mean size, and at most 0.05 eV), and the change in the work of separation by 0.02 eV on average (2% of the mean size, and at most 0.03 eV). Harder searches on other potentials found a form over 0.05 eV lower, in the bulk or at the boundary, in 1 of 20 random cases, and on the faces in 1 of 20. The wider cells were of NiAl, RuAl and TiN, the searches were in those, ZrN and TaN, and neither had a silicide or an antisite.", "lab_check": "Too few measurements could be compared to pass or fail our segregation energies in conducting compounds. Against the only one, a loosely measured free energy in NiAl, r²SCAN bound the guest too strongly, by 438% of the measured size.", "clean_boundary": {"method": "r²SCAN", "crystal": "CsCl type", "sigma": 5, "disorientation_deg": 36.87, "energy_J_m2": 1.198, "excess_volume_A": 0.22, "work_of_separation_J_m2": 3.83, "roomiest_hole_radius_A": 2.08, "roomiest_hole_radius_in_the_bulk_A": 1.67, "repeat_in_coincidence_cells": 2, "found_by": "A search of 1,671 trials on interatomic potentials, ranked by the learned PET-MAD, varied the grains' slide, the boundary's number of atoms and its repeat, at the crystal's composition. r²SCAN relaxed the lowest candidates, and this is the lowest of those that ended soundly, or the simplest that ties with it."}, "in_the_perfect_crystal": [{"form": "in place of Al", "r²SCAN": {"site_without_the_guest": {"neighbours": "8 Ru at a mean 2.58 Å and 6 Al at a mean 2.98 Å", "Voronoi_volume_A3": 13.3}, "guest_to_neighbours_A": {"Ru": [2.41, 2.42, 2.42, 2.42, 2.57, 2.59, 2.59, 2.61], "Al": [3.09, 3.1, 3.1, 3.11, 3.11, 3.11]}, "guest_Voronoi_volume_A3": 12.6, "largest_move_of_the_host_A": 0.17, "guest_Bader_charge_e": -0.54}}], "at_the_boundary": [{"form": "in place of Al, 1.0 Å from the plane", "such_places_per_nm2": 2.51, "r²SCAN": {"site_without_the_guest": {"neighbours": "6 Ru at a mean 2.59 Å and 6 Al at a mean 2.86 Å", "Voronoi_volume_A3": 14.3}, "guest_off_that_site_A": 0.34, "guest_to_neighbours_A": {"Ru": [2.29, 2.29, 2.33, 2.33], "Al": [2.76, 2.77, 2.81, 3.01, 3.1, 3.1]}, "guest_Voronoi_volume_A3": 14.2, "largest_move_of_the_host_A": 0.28, "guest_Bader_charge_e": -0.62, "segregation_energy_eV": -1.14}}, {"form": "in place of Al, 1.6 Å from the plane", "such_places_per_nm2": 2.51, "r²SCAN": {"site_without_the_guest": {"neighbours": "7 Ru at a mean 2.52 Å and 5 Al at a mean 2.97 Å", "Voronoi_volume_A3": 13.3}, "guest_to_neighbours_A": {"Ru": [2.3, 2.31, 2.31, 2.37, 2.37, 2.82, 2.82], "Al": [2.79, 3.09, 3.1, 3.1]}, "guest_Voronoi_volume_A3": 12.8, "largest_move_of_the_host_A": 0.2, "guest_Bader_charge_e": -0.61, "segregation_energy_eV": -0.83}}, {"form": "in place of Al, 1.6 Å from the plane", "such_places_per_nm2": 2.51, "r²SCAN": {"site_without_the_guest": {"neighbours": "6 Ru at a mean 2.54 Å and 6 Al at a mean 2.90 Å", "Voronoi_volume_A3": 13.9}, "guest_off_that_site_A": 0.34, "guest_to_neighbours_A": {"Ru": [2.29, 2.29, 2.33, 2.33], "Al": [2.69, 2.74, 3.05, 3.08, 3.09, 3.09]}, "guest_Voronoi_volume_A3": 13.8, "largest_move_of_the_host_A": 0.18, "guest_Bader_charge_e": -0.64, "segregation_energy_eV": -0.76}}, {"form": "in place of Al, 0.3 Å from the plane (the tightest site)", "such_places_per_nm2": 2.51, "r²SCAN": {"site_without_the_guest": {"neighbours": "6 Ru at a mean 2.45 Å and 6 Al at a mean 2.90 Å", "Voronoi_volume_A3": 12.8}, "guest_to_neighbours_A": {"Ru": [2.31, 2.31, 2.32, 2.32, 2.33, 2.33], "Al": [2.76, 2.87, 3.09, 3.14, 3.14, 3.33]}, "guest_Voronoi_volume_A3": 11.8, "largest_move_of_the_host_A": 0.21, "segregation_energy_eV": -0.7}}, {"form": "in place of Al, 2.7 Å from the plane", "such_places_per_nm2": 2.51, "r²SCAN": {"site_without_the_guest": {"neighbours": "8 Ru at a mean 2.71 Å and 6 Al at a mean 2.92 Å", "Voronoi_volume_A3": 14.1}, "guest_off_that_site_A": 0.43, "guest_to_neighbours_A": {"Ru": [2.28, 2.28, 2.31, 2.31], "Al": [2.76, 2.93, 3.02, 3.06, 3.08, 3.08]}, "guest_Voronoi_volume_A3": 14.1, "largest_move_of_the_host_A": 0.22, "segregation_energy_eV": -0.64}}, {"form": "in place of Al, 2.1 Å from the plane", "such_places_per_nm2": 2.51, "r²SCAN": {"site_without_the_guest": {"neighbours": "8 Ru at a mean 2.64 Å and 6 Al at a mean 2.94 Å", "Voronoi_volume_A3": 13.7}, "guest_off_that_site_A": 0.51, "guest_to_neighbours_A": {"Ru": [2.27, 2.27, 2.31, 2.31], "Al": [2.69, 2.97, 3.1, 3.1, 3.11, 3.19]}, "guest_Voronoi_volume_A3": 13.7, "largest_move_of_the_host_A": 0.2, "segregation_energy_eV": -0.49}}, {"form": "in place of Al, 2.3 Å from the plane (the roomiest site)", "such_places_per_nm2": 2.51, "r²SCAN": {"site_without_the_guest": {"neighbours": "9 Ru at a mean 2.70 Å and 5 Al at a mean 3.03 Å", "Voronoi_volume_A3": 14.4}, "guest_off_that_site_A": 0.6, "guest_to_neighbours_A": {"Ru": [2.3, 2.3, 2.36, 2.36, 2.84, 2.84], "Al": [2.81, 2.88, 3.1, 3.11, 3.13]}, "guest_Voronoi_volume_A3": 14.3, "largest_move_of_the_host_A": 0.16, "guest_Bader_charge_e": -0.53, "segregation_energy_eV": -0.45}}], "lowest_form": {"segregation_energy_eV": {"r²SCAN": -1.14, "PBEsol": -1.13, "RPBE": -1.2}, "agreement": "The methods agree on the sign. In r²SCAN, PBEsol and RPBE the boundary binds the guest. They span 0.07 eV, or 6% of the largest."}, "cohesion": {"method": "The cell is parted at the weakest cut that was found for the clean boundary (others may be as weak) by 13 Å of vacuum, with a dipole correction, and relaxed. The change in the work of separation is the guest's energy on the faces less that in its lowest form at the boundary (Rice and Wang's measure), so a positive one strengthens it and a negative one embrittles it. This is ideal brittle parting, with no plasticity, and it matters only as far as the guest gathers there. r²SCAN relaxed 4 of the potential's forms on the faces.", "lab_check": "Too few measurements could be compared to pass or fail our changes to cohesion in conducting compounds. r²SCAN had the right sign for 0 of 2 guests that mechanical tests find to strengthen NiAl's boundaries, or for 2 of 2 with the guest left where the cut finds it. No other compound was checked.", "doubts": ["Some of these results are doubtful; see the notes after them."], "with_the_guest_in_its_lowest_form_on_or_just_under_either_face": {"form": "1.3 Å beyond the outermost plane of a face that ends in Al, with one Al site left empty 2.1 Å away", "r²SCAN": {"site_without_the_guest": {"neighbours": "5 Ru at a mean 2.56 Å and 3 Al at a mean 2.95 Å"}, "guest_off_that_site_A": 2.06, "guest_to_neighbours_A": {"Ru": [2.35, 2.36]}, "largest_move_of_the_host_A": 0.13, "guest_Bader_charge_e": -0.5, "change_in_work_function_eV": 0.14, "segregation_energy_eV": -4.89}, "change_in_work_of_separation_eV_per_guest": {"r²SCAN": -3.75, "PBEsol": -3.17, "RPBE": -3.65}, "at_this_coverage": {"r²SCAN": {"J_m2": -0.5, "percent_of_the_clean_work": -13.1}}, "agreement": "The methods agree on the sign. In r²SCAN, PBEsol and RPBE it lowers the work of separation of the boundary. They span 0.58 eV, or 15% of the largest."}, "with_the_guest_left_where_that_cut_finds_it": {"form": "0.8 Å beyond the outermost plane of a face that ends in Al, with one Al site left empty 2.1 Å away", "r²SCAN": {"site_without_the_guest": {"neighbours": "6 Ru at a mean 2.56 Å and 5 Al at a mean 2.98 Å"}, "guest_off_that_site_A": 2.13, "guest_to_neighbours_A": {"Ru": [2.39, 2.39]}, "largest_move_of_the_host_A": 0.12, "guest_Bader_charge_e": -0.55, "change_in_work_function_eV": 0.15, "segregation_energy_eV": -3.27}, "change_in_work_of_separation_eV_per_guest": {"r²SCAN": -2.13, "PBEsol": -1.63, "RPBE": -2.16}, "at_this_coverage": {"r²SCAN": {"J_m2": -0.29, "percent_of_the_clean_work": -7.5}}, "agreement": "The methods agree on the sign. In r²SCAN, PBEsol and RPBE it lowers the work of this parting, which isn't the easiest. They span 0.53 eV, or 25% of the largest."}, "notes_on_the_results": {"doubts": ["In r²SCAN, on the faces, the cell without the guest is magnetic, which may be an artefact."]}}, "structure": {"about": "The lowest form at the boundary, relaxed in r²SCAN, in Å, from the guest outwards. The boundary is normal to z.", "cell": [[8.949, 0.0, 0.0], [0.0, 13.341, 0.0], [0.0, 0.0, 23.119]], "atoms": "Cl 0.00 0.00 0.00; Ru 1.45 0.88 -1.53; Ru -1.45 0.88 -1.53; Ru -1.48 -1.76 -0.35; Ru 1.48 -1.76 -0.35; Al 0.00 0.62 2.69; Al 0.00 -1.23 -2.48; Al 0.00 -2.36 1.53; Al 0.00 2.89 -0.85; Al 3.08 0.27 0.25; Al -3.08 0.27 0.25; Ru -1.52 2.41 1.54; Ru 1.52 2.41 1.54; Ru 1.49 -1.43 3.22; Ru -1.49 -1.43 3.22; Al 0.00 -3.90 -0.76; Al 0.00 1.52 -3.67; Al -2.99 -1.13 -2.36; Al 2.99 -1.13 -2.36; Al 2.97 -2.29 1.49; Al -2.97 -2.29 1.49; Al 2.96 0.63 2.81; Al -2.96 0.63 2.81; Al 2.97 2.83 -0.88; Al -2.97 2.83 -0.88; Ru 1.51 -3.23 -2.86; Ru -1.51 -3.23 -2.86; Ru -1.50 -0.48 -4.31; Ru 1.50 -0.48 -4.31; Al 0.00 4.41 1.42; Ru 1.49 3.48 -2.92; Ru -1.49 3.48 -2.92; Ru -4.47 -1.81 -0.35; Ru 4.47 0.91 -1.66; Ru 1.50 -4.30 1.71; Ru -1.50 -4.30 1.71; Al 2.99 -3.92 -0.72; Al -2.99 -3.92 -0.72; Al -2.98 1.53 -3.68; Al 2.98 1.53 -3.68; Al 0.00 3.20 3.83; Ru 1.47 1.27 4.63; Ru -1.47 1.27 4.63; Ru 4.47 2.21 1.37; Ru -1.50 4.95 -0.43; Ru 1.51 4.95 -0.43; Al 0.00 -3.49 3.91; Al 0.00 -0.76 5.26; Al -3.02 4.37 1.43; Al 3.02 4.37 1.43; Al 0.00 -2.52 -4.90; Ru 4.47 -1.42 3.21; Al 2.96 3.20 3.87; Al -2.96 3.20 3.87; Al 2.98 -3.48 3.89; Al -2.98 -3.48 3.89; Al 0.00 5.52 -2.43; Al 2.98 -0.76 5.26; Al -2.98 -0.76 5.26; Ru -4.47 -3.23 -2.86; Ru 1.49 -5.83 -1.61; Ru -1.49 -5.83 -1.61; Ru -4.47 -0.48 -4.31; Al 2.99 -2.51 -4.89; Al -2.99 -2.51 -4.89; Ru -1.49 2.21 -5.67; Ru 1.49 2.21 -5.67; Ru -1.50 5.22 3.19; Ru 1.50 5.22 3.19; Al 0.00 0.22 -6.30; Al 0.00 -5.13 -3.71; Ru 4.47 3.51 -2.93; Ru 0.00 -6.41 0.38; Ru 4.47 -4.27 1.71; Al 0.00 4.17 -4.93; Ru 4.47 1.27 4.63; Ru 1.49 -2.75 5.88; Ru -1.49 -2.75 5.89; Ru -4.47 4.93 -0.46; Al 0.00 -6.08 2.81; Al -2.97 5.53 -2.44; Al 2.97 5.53 -2.44; Al 0.00 1.95 6.69; Al -2.99 0.22 -6.30; Al 2.99 0.22 -6.30; Al 2.99 -5.14 -3.71; Al -2.99 -5.14 -3.72; Ru 3.00 -6.42 0.38; Ru -3.00 -6.42 0.38; Al 2.98 4.17 -4.93; Al -2.98 4.17 -4.93; Ru -1.48 3.89 5.88; Ru 1.48 3.89 5.88; Ru 1.50 -5.43 4.64; Ru -1.50 -5.43 4.64; Ru 1.49 -1.81 -6.93; Ru -1.49 -1.82 -6.93; Al -2.99 -6.07 2.81; Al 2.99 -6.07 2.81; Ru 1.49 -4.46 -5.68; Ru -1.49 -4.46 -5.68; Ru 1.49 -0.07 7.25; Ru -1.49 -0.07 7.25; Ru 4.47 -5.83 -1.62; Ru -4.47 2.21 -5.68; Al 2.98 1.96 6.68; Al -2.98 1.96 6.68; Ru -4.47 5.21 3.21; Ru -1.49 6.21 -4.34; Ru 1.49 6.21 -4.34; Al 0.00 5.88 5.23; Ru -4.47 -2.75 5.88; Al 0.00 -4.73 6.62; Al 0.00 -2.09 7.87; Al 0.00 2.94 -7.67; Ru -4.47 3.89 5.88; Al -2.98 5.88 5.25; Al 2.98 5.88 5.25; Ru 4.47 -5.42 4.65; Ru -4.47 -1.82 -6.93; Ru -4.47 -4.45 -5.68; Ru 4.47 -0.06 7.25; Ru -1.49 0.89 -8.34; Ru 1.49 0.89 -8.34; Al 0.00 -3.75 -7.66; Ru 1.49 4.88 -6.92; Ru -1.49 4.88 -6.93; Al -2.98 -4.73 6.63; Al 2.98 -4.73 6.63; Al 2.99 -2.09 7.87; Al -2.99 -2.09 7.87; Al 2.98 2.94 -7.67; Al -2.98 2.94 -7.67; Ru 4.47 6.21 -4.35; Al 0.00 -1.16 -8.76; Al 0.00 -6.42 -6.34; Al -2.98 -3.75 -7.66; Al 2.98 -3.75 -7.66; Al 0.00 4.57 7.87; Al 0.00 0.58 9.21; Ru 1.49 2.67 8.72; Ru -1.49 2.67 8.72; Al -2.98 -1.16 -8.76; Al 2.98 -1.16 -8.76; Al -2.98 -6.42 -6.34; Al 2.98 -6.42 -6.34; Ru -4.47 0.89 -8.34; Al -2.98 4.57 7.86; Al 2.98 4.57 7.86; Ru -4.47 4.88 -6.92; Ru -1.49 -4.07 8.61; Ru 1.49 -4.07 8.61; Al 2.98 0.58 9.21; Al -2.98 0.59 9.21; Ru 1.49 6.56 7.23; Ru -1.49 6.56 7.23; Ru 1.49 -1.44 9.90; Ru -1.49 -1.44 9.90; Ru -4.47 2.67 8.72; Al 0.00 1.74 -10.07; Ru 1.49 -5.73 -8.41; Ru -1.49 -5.73 -8.41; Al 0.00 5.53 -8.77; Ru -4.47 -4.07 8.61; Al -2.98 1.74 -10.07; Al 2.98 1.74 -10.07; Ru 1.49 3.73 -9.86; Ru -1.49 3.73 -9.86; Ru 1.49 -2.75 -10.20; Ru -1.49 -2.75 -10.20; Ru -4.47 6.56 7.23; Al -2.98 5.53 -8.77; Al 2.98 5.53 -8.77; Ru -4.47 -1.44 9.90; Al 0.00 -6.10 9.14; Ru 4.47 -5.73 -8.41; Al 0.00 -3.36 10.63; Al 0.00 -4.83 -10.15; Al 0.00 3.35 10.86; Ru -1.49 5.27 9.97; Ru 1.49 5.27 9.97; Ru 1.49 1.22 11.22; Ru -1.49 1.22 11.22; Al 2.98 -6.10 9.14; Al -2.98 -6.10 9.14; Al 0.00 -0.83 -11.36; Ru 4.47 3.73 -9.86; Ru 4.47 -2.75 -10.20; Al 2.98 -3.36 10.63; Al -2.98 -3.36 10.63; Al -2.98 -4.83 -10.15; Al 2.98 -4.83 -10.15; Al -2.98 3.35 10.86; Al 2.98 3.35 10.86; Al -2.98 -0.83 -11.36; Al 2.98 -0.83 -11.36; Ru -4.47 5.28 9.97; Ru 4.47 1.22 11.22; Ru 1.49 -5.46 11.12; Ru -1.49 -5.46 11.12; Ru 0.00 5.91 -11.17; Ru -2.98 5.91 -11.17; Ru 2.98 5.91 -11.17; Ru 4.47 -5.46 11.12"}, "run_times": ["relaxations with the learned potential PET-MAD, which propose the guest's sites, 3 runs (128 to 204 atoms): 68 to 246 s each on 16 vCPUs (AMD EPYC, Intel Xeon).", "r²SCAN relaxation, 11 runs (128 to 204 atoms): 93 to 494 s each on 8 vCPUs (AMD EPYC, Intel Xeon).", "r²SCAN single point, with a search for lower electronic states, in the DFT code, 9 runs (128 to 204 atoms): 162 to 1,800 s each on 16 vCPUs (AMD EPYC, Intel Xeon, Intel Xeon 6975P-C, Intel Xeon Platinum 8488C).", "r²SCAN single point, with a search for lower electronic states, in the DFT code, 2 runs (128 to 204 atoms): 29 to 294 s each on one H200.", "PBEsol stresses of the perfect crystal, for its lattice, in the DFT code (2 atoms): 5 s on 16 vCPUs (AMD EPYC).", "PBEsol single point, with a search for lower electronic states, in the DFT code, 4 runs (128 to 204 atoms): 21 to 50 s each on one H100.", "RPBE stresses of the perfect crystal, for its lattice, in the DFT code (2 atoms): 5 s on 16 vCPUs (AMD EPYC).", "RPBE single point, with a search for lower electronic states, in the DFT code, 3 runs (128 to 204 atoms): 20 to 47 s each on one H200.", "RPBE single point, with a search for lower electronic states, in the DFT code, 3 runs (128 to 204 atoms): 21 to 64 s each on one H100.", "PBEsol single point, with a search for lower electronic states, in the DFT code (204 atoms): 2,579 s on 16 vCPUs (Intel Xeon).", "PBEsol single point, with a search for lower electronic states, in the DFT code, 2 runs (204 atoms): 29 to 41 s each on one H200.", "RPBE single point, with a search for lower electronic states, in the DFT code (204 atoms): 388 s on 16 vCPUs (Intel Xeon).", "r²SCAN relaxation, 5 runs (204 atoms): 2,304 to 17,391 s each on 16 vCPUs (AMD EPYC, Intel Xeon).", "r²SCAN relaxation (204 atoms): 37 s on one H100.", "r²SCAN single point, with a search for lower electronic states, in the DFT code, 3 runs (204 atoms): 149 to 426 s each on one H100."]}